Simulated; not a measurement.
{"formula": "LaCu10In", "space_group": "Pmmm", "property": "electric field gradients and quadrupole couplings", "method": {"name": "r²SCAN", "program": "our DFT code", "known_error": "In our tests on 74 crystals, 83 quadrupole couplings of various elements lay typically 10% from the measured ones, and within 25% four times in five, though small ones can be far off."}, "notes": ["The gradients are for atoms at rest. Vzz is the tensor's principal value of largest size. A coupling is the size of eQVzz/h, for the isotope's tabulated quadrupole moment Q (Stone, IAEA, INDC(NDS)-0833, 2021). A site's number counts its element's sites in the structure's order.", "Spin–orbit coupling is left out, which can move the gradients at and beside In. In our tests it moved some heavy elements' by next to nothing, and Bi's in Bi₂Se₃ by over half."], "caution": "Some of these results are doubtful; see the notes after them.", "structure": {"cell": {"a": 4.1, "b": 4.957, "c": 8.643}, "sites": [["La", "1a", 0, 0, 0], ["Cu", "1d", 0.5, 0, 0.5], ["Cu", "1f", 0.5, 0.5, 0], ["Cu", "2q", 0, 0, 0.3473], ["Cu", "2r", 0, 0.5, 0.1891], ["Cu", "4v", 0.5, 0.25, 0.2544], ["In", "1g", 0, 0.5, 0.5]], "relaxed_in": "r²SCAN", "starting_structure": "a calculated one from the Alexandria database"}, "values": {"sites": {"La": {"Vzz_1e21_V_per_m2": 7.63, "asymmetry": 0.06, "isotope": "139La", "quadrupole_coupling_size_MHz": 38.0, "highest_NQR_line_MHz": 8.14}, "Cu1": {"Vzz_1e21_V_per_m2": 3.61, "asymmetry": 0.91, "Vzz_axis": "along b", "isotope": "63Cu", "quadrupole_coupling_size_MHz": 19.2, "highest_NQR_line_MHz": 10.8}, "Cu2": {"Vzz_1e21_V_per_m2": 6.56, "asymmetry": 0.85, "Vzz_axis": "along b", "isotope": "63Cu", "quadrupole_coupling_size_MHz": 34.9, "highest_NQR_line_MHz": 19.5}, "Cu3": {"Vzz_1e21_V_per_m2": -5.16, "asymmetry": 0.51, "Vzz_axis": "along a", "isotope": "63Cu", "quadrupole_coupling_size_MHz": 27.5, "highest_NQR_line_MHz": 14.3}, "Cu4": {"Vzz_1e21_V_per_m2": -5.51, "asymmetry": 0.39, "Vzz_axis": "along a", "isotope": "63Cu", "quadrupole_coupling_size_MHz": 29.3, "highest_NQR_line_MHz": 15.0}, "Cu5": {"Vzz_1e21_V_per_m2": 4.91, "asymmetry": 0.98, "isotope": "63Cu", "quadrupole_coupling_size_MHz": 26.1, "highest_NQR_line_MHz": 15.0}, "In": {"Vzz_1e21_V_per_m2": 12.3, "asymmetry": 0.14, "isotope": "115In", "quadrupole_coupling_size_MHz": 229, "highest_NQR_line_MHz": 38.1}}}, "ground_state": {"method": "r²SCAN", "program": "our DFT code", "energy_above_hull_meV_per_atom": 84, "magnetic_order": "none"}, "repeats": [{"of": "a calculation of field gradients", "report": ["Electric field gradients at Cu, by VASP in r²SCAN, for the crystal at rest. Vzz is the tensor's principal value of largest size, in 10²¹ V/m², and η its asymmetry. C_Q is the size of eQVzz/h, for ⁶³Cu, which has spin 3/2 and Q = −220 mb. Every atom is held where it was in our DFT code's calculation of the field gradients.", "Cu1: Vzz = +3.75 along b and η = 0.89, so ⁶³Cu has C_Q = 19.9 MHz and its NQR line at 11.2 MHz.", "Cu2: Vzz = +6.48 along b and η = 0.87, so ⁶³Cu has C_Q = 34.5 MHz and its NQR line at 19.3 MHz.", "Cu3: Vzz = −5.12 along a and η = 0.50, so ⁶³Cu has C_Q = 27.2 MHz and its NQR line at 14.2 MHz.", "Cu4: Vzz = −5.44 along a and η = 0.39, so ⁶³Cu has C_Q = 29.0 MHz and its NQR line at 14.8 MHz.", "Cu5: Vzz = ±4.96 and η = 0.98, so ⁶³Cu has C_Q = 26.4 MHz and its NQR line at 15.2 MHz.", "Of these sites Cu2 counts, since its gradient is the largest.", "Vzz at other sites: La +7.30, In +11.5.", "Spin–orbit coupling is left out, which can move the gradients at and beside In.", "In our tests in r²SCAN, gradients of over 10²¹ V/m² differed between the two codes by 2.5% in the median, and by 14% or more at one site in ten.", "The number of sites follows from the structure, which the repeat holds, so it isn't checked."]}], "notes_on_the_results": {"notes": ["By Löwdin's projections, Cu2's d orbitals hold 9.75 electrons, and dxy + dx²−y² − (dxz + dyz)/2 − dz² is 0.00, with z along the axis of Vzz; Cu3's d orbitals hold 9.77 electrons, and dxy + dx²−y² − (dxz + dyz)/2 − dz² is −0.01, with z along the axis of Vzz; Cu4's d orbitals hold 9.75 electrons, and dxy + dx²−y² − (dxz + dyz)/2 − dz² is −0.01, with z along the axis of Vzz. These counts move charge from anions to cations, so they compare only between sites with like neighbours, and to about 0.03 electron. A positive imbalance makes Vzz more positive, but uneven p orbitals, which aren't counted, often outweigh it.", "At La and In, a coarser mesh of k-points may change the gradient by up to a quarter, or by 0.04 × 10²¹ V/m² where it is small.", "Where the asymmetry is near 1, Vzz's sign and axis say little."]}, "run_times": {"this_property": ["Our DFT code, r²SCAN single point with electric field gradients (12 atoms, 990 k-points): 48 s on 16 vCPUs (Intel Xeon).", "Our DFT code, r²SCAN single point with electric field gradients (12 atoms, 504 k-points): 91 s on 4 vCPUs (Intel Xeon).", "Our DFT code, r²SCAN single point (12 atoms, 504 k-points): 2.2 min on 4 vCPUs (Intel Xeon).", "Together these used 28 vCPU-minutes."]}}